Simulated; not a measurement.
{"formula": "BaNi3Ag2", "space_group": "P6/mmm", "property": "electric field gradients and quadrupole couplings", "method": {"name": "r²SCAN", "program": "our DFT code", "known_error": "In our tests on 74 crystals, none a known magnet or with a U, 83 quadrupole couplings lay typically 10% from the measured ones, but small ones can be far off, and in four salts with nearly degenerate d orbitals Fe's Mössbauer splittings were mostly 1.6 to 3 times too large."}, "notes": ["The gradients are for atoms at rest. Vzz is the tensor's principal value of largest size. A coupling is the size of eQVzz/h, for the isotope's tabulated quadrupole moment Q (Stone, IAEA, INDC(NDS)-0833, 2021).", "The gradient at Ni is less sure than the known error says. In our repeats of gradients over 0.3 × 10²¹ V/m² that passed our other checks, our DFT code's and VASP's sizes differed by over a quarter at 17 of 48 sites of Ni and 12 of 44 of Ir, against 4% of all others.", "The gradients are those of the magnetic state, whose order, uneven filling of the orbitals or slight distortion can give a site a gradient or an asymmetry that the structure's symmetry forbids. Where it makes a site's atoms differ, the largest is given. An NQR line leaves out the hyperfine field of that order, which would split it."], "caution": "Some of these results are doubtful; see the notes after them.", "structure": {"cell": {"a": 5.411, "c": 4.217}, "sites": [["Ba", "1a", 0, 0, 0], ["Ni", "3g", 0.5, 0, 0.5], ["Ag", "2c", "1/3", "2/3", 0]], "relaxed_in": "r²SCAN", "starting_structure": "a guess, made by putting other elements into a known structure and scaling its cell"}, "values": {"sites": {"Ba": {"Vzz_1e21_V_per_m2": 7.71, "asymmetry": 0.0, "Vzz_axis": "along c", "isotope": "137Ba", "quadrupole_coupling_size_MHz": 44.0, "highest_NQR_line_MHz": 22.0}, "Ni": {"Vzz_1e21_V_per_m2": 1.6, "asymmetry": 0.59, "isotope": "61Ni", "quadrupole_coupling_size_MHz": 6.26, "highest_NQR_line_MHz": 3.3}, "Ag": {"Vzz_1e21_V_per_m2": -14.5, "asymmetry": 0.0}}}, "ground_state": {"method": "r²SCAN", "program": "our DFT code", "energy_above_hull_meV_per_atom": 302, "magnetic_order": "ferromagnetic", "kind_of_order_is_decided_in_this_method": false}, "notes_on_the_results": {"notes": ["At Ni and Ag, a coarser mesh of k-points may change the gradient by up to a quarter, or by 0.04 × 10²¹ V/m² where it is small.", "The remaining notes are on the crystal's structure and ground state.", "The magnetic order is undecided, since the lowest states are too close to rank with confidence. DFT often gives a metal weak moments that the real one lacks, so this one's may not be real."]}, "run_times": {"this_property": ["Our DFT code, r²SCAN single point with electric field gradients, 2 runs (6 atoms, spin-polarised): 39 s (2,160 k-points) and 62 s (4,275 k-points) on 16 vCPUs (AMD EPYC)."]}}